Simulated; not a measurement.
{"fragment": "CH3CH(CH3)N", "formula": "C3H7N", "face": "NiAl(100)", "about": "Part of a network of reactions for the thermal atomic layer deposition of NiAl on itself. The slab was cut from the crystal at rev-vdW-DF2's lattice (a = 2.881 Å), and is 8.6 Å thick, with its lowest 57% of atoms held and Al outermost. In rev-vdW-DF2 its surface energy is 26% above that of the lowest face that was tried, (110), at chemical potentials midway between those of the film's equilibria with its two neighbouring solids. In rev-vdW-DF2's tests of this slab with Cl, CO and an adatom, a finer k-mesh than the energies' moved an energy of adsorption by up to 0.02 eV (1.4%), a wider cell (where the site was the same) by 0.007 eV (0.4%), and more held layers by 0.03 eV (1.9%), where the percentages are of those energies' mean size.", "method": "Plane-wave PAW DFT. rev-vdW-DF2 made the structures and vibrations, from starts that learned potentials proposed, and r²SCAN+rVV10, optB88-vdW and RPBE are single points on those structures. optB88-vdW is close kin to rev-vdW-DF2, so their agreement shows little, and RPBE has no dispersion, so it binds large fragments too weakly. A star marks what is adsorbed. Each fragment is alone in its cell on a clean face, where a film that grows is crowded and rough. Energies are electronic, with no zero-point energy unless they say so. The slab is Al48Ni36, with its lowest 48 atoms held, in a cell of 1.00 nm² by 27.5 Å, with a dipole correction. Its k-mesh is 2×2 shifted for structures and 3×3 shifted for energies, which are extrapolated from a Gaussian smearing of 0.2 eV. Each energy had a search for lower electronic states. rev-vdW-DF2's also tested for a magnet, and the other methods have spin only where it found one. Free molecules and solids were relaxed in rev-vdW-DF2 too, in cells and meshes of their own, and each method has one cutoff for them and the slab. Atoms count as bonded within 1.22 times the sum of their covalent radii plus 0.1 Å, and hollows of different stacking aren't told apart. Wavenumbers are with the slab held still, so by the reduced mass the stretch of a bond to one of its atoms is too low, by up to about half where that atom is much the lighter.", "search": "The learned potential PET-MAD relaxed 112 starts, which were made by docking it at random sites. It then tried 64 changes to the lowest. Another learned potential relaxed 144 more starts. DFT relaxed 5 of the proposed structures.", "known_errors": ["Against 9 binding energies of H, O and small molecules on Ru, Rh and Ir, derived from measurements, the mean absolute error was 0.33 eV (29% of the mean size) in rev-vdW-DF2, 0.49 (43%) in r²SCAN+rVV10, 0.33 (29%) in optB88-vdW and 0.29 (25%) in RPBE. In rev-vdW-DF2, all of them were too strong. RPBE's error is mostly that of NH₃ and two alkanes, which it binds too weakly or not at all. In rev-vdW-DF2, 7 differences between them of over 0.2 eV (0.61 on average) were 25% off, and 100% had the right sign. So rev-vdW-DF2 missed our pass mark (0.2 eV and 25%, with differences under 50% off and 85% right in sign). Trends between faces are barely tested. No measured case had a halogen, a precursor or a large ligand, or was on Mo or a compound.", "A random 75 early fragments were searched again, about three times as hard and from another seed. In rev-vdW-DF2 that found a state over 0.1 eV lower (3% of a mean formation energy) in 6 of them, by at most 0.8 eV. The larger ones among them had had about 50 to 65 starts on PET-MAD, where later ones have 112."], "first_starts_that_became_something_else_on_PET-MAD": {"CH3C(CH3)N* + H*": 4, "CH3CHNCH3*": 1}, "formation_energy_eV": {"reaction": "3 CH4(g) + NH3(g) → CH3CH(CH3)N* + 4 H2(g)", "rev-vdW-DF2": 0.91, "r²SCAN+rVV10": 1.22, "optB88-vdW": 0.74, "RPBE": 2.12, "range": "1.38 eV, 111% of their mean size (0.48 eV without RPBE)", "signs": "agree"}, "in_rev-vdW-DF2": {"bonded": "N to 2 Al", "bonds_to_the_slab_Å": {"N11–Al(s)": [1.86, 1.86]}, "own_bonds_Å": {"C1–C5": 1.53, "C5–C7": 1.53, "C5–N11": 1.45}, "bader_charge_e": -1.5, "bader_charges_e": {"C1": 0.02, "C5": 0.38, "C7": 0.02, "N11": -1.78}, "work_function_eV": {"clean": 4.22, "with_it": 4.07}, "largest_move_of_a_slab_atom_Å": 0.17, "wavenumbers_cm-1": "45 52 74 184 222 238 271 280 404 539 599 831 893 921 986 1091 1112 1145 1271 1286 1338 1357 1423 1428 1439 1444 2653 2914 2917 2977 2979 3001 3007", "poses_and_their_eV_above_it_on_the_structures_mesh": [["N to 2 Al", 0.0], ["N to 3 Al", 0.04]], "structure_Å": "C1 0.00 0.00 3.49; H2 -0.93 0.56 3.70; H3 0.44 -0.32 4.45; H4 -0.27 -0.91 2.92; C5 0.97 0.87 2.70; H6 1.89 0.26 2.51; C7 1.40 2.11 3.50; H8 2.12 2.71 2.93; H9 1.86 1.82 4.45; H10 0.52 2.74 3.71; N11 0.39 1.26 1.42; Al(s) 1.16 2.35 0.12; Al(s) -0.32 0.13 0.12"}, "run_times": ["a search for a fragment's poses with the learned potential PET-MAD (95 atoms): 485 s on 16 vCPUs (AMD EPYC).", "relaxations with a learned potential, and not DFT (95 atoms): 20 s on one shared H100.", "rev-vdW-DF2 relaxation of a slab, 6 runs (84 to 95 atoms): 53 to 671 s each on 16 vCPUs (AMD EPYC, Intel Xeon).", "rev-vdW-DF2 single point on a slab, with a search for lower electronic states, 4 runs (84 to 95 atoms): 37 to 523 s each on 16 vCPUs (AMD EPYC, Intel Xeon).", "r²SCAN+rVV10 single point on a slab, with a search for lower electronic states, 2 runs (84 to 95 atoms): 130 to 268 s each on 16 vCPUs (AMD EPYC, Intel Xeon).", "optB88-vdW single point on a slab, with a search for lower electronic states, 2 runs (84 to 95 atoms): 73 to 74 s each on 16 vCPUs (AMD EPYC, Intel Xeon).", "RPBE single point on a slab, with a search for lower electronic states, 2 runs (84 to 95 atoms): 32 to 44 s each on 16 vCPUs (AMD EPYC, Intel Xeon).", "rev-vdW-DF2 force constants of an adsorbate by finite differences in the DFT code, 2 runs (95 atoms): 609 to 1,562 s each on 16 vCPUs (Intel Xeon)."]}